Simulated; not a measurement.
{"formula": "KNpF8", "space_group": "P4/nmm", "property": "refractive index and optical absorption", "method": {"name": "r²SCAN by independent particles, moved to HSE06's gap, without excitons, local fields, phonons or spin–orbit coupling", "program": "dft", "known_error": "In our tests on 54 crystals with direct gaps over 1.2 eV, it missed the refractive index measured below the gap by 3% on average, while Abbe numbers were about a quarter too high, and absorption near the edge was often only half the measured."}, "notes": ["The onsets share the error of HSE06's gap. In our three tests on gaps that end in an empty f level, HSE06 without spin–orbit coupling lay 0 to 1.1 eV above the measured optical gap.", "The remaining notes are on the crystal's structure and ground state.", "Where empty 5f levels set the gap, that in r²SCAN can be far narrower than a hybrid functional's, and we haven't tested it against measurement.", "With spin–orbit coupling a gap in r²SCAN is usually too narrow, so it needn't be nearer the real one than the gap without."], "caution": "Some of these results are doubtful; see the notes after them.", "structure": {"origin_choice": 2, "cell": {"a": 7.464, "c": 5.251}, "sites": [["K", "2a", 0.75, 0.25, 0], ["Np", "2c", 0.25, 0.25, 0.4091], ["F", "8i", 0.25, 0.0187, 0.6233], ["F", "8j", 0.0885, 0.0885, 0.185]], "relaxed_in": "r²SCAN", "starting_structure": "a guess, made by putting other elements into another crystal's structure, and relaxing or resizing it with learned potentials"}, "values": {"refractive_index_at_long_wavelengths": 1.87, "electronic_permittivity": 3.49, "refractive_index_at_589_nm": 1.98, "refractive_index_at_589_nm_by_polarisation": {"across c": 1.98, "along c": 1.97}, "birefringence_at_long_wavelengths": 0.02, "birefringence_at_589_nm": 0.01, "abbe_number": 9.4, "onset_of_direct_absorption_at_1_per_μm_eV": 3.47, "onset_above_band_gap_eV": 0.05, "onset_of_direct_absorption_at_10_per_μm_eV": 3.53, "direct_absorption_at_589_nm_per_μm": 0, "efficiency_of_an_ideal_solar_cell_0.5_μm_thick_by_direct_absorption_percent": 1.4}, "ground_state": {"method": "r²SCAN", "program": "dft", "energy_above_hull_meV_per_atom": 5, "magnetic_order": "none"}, "notes_on_the_results": {"notes": ["Every transition is moved up by 1.31 eV, which makes the least direct gap 3.42 eV, as in HSE06. That is also its band gap.", "The transition across r²SCAN's least direct gap, at Z, is forbidden or nearly so: its Kane energy 2|p|²/m is under 0.01 eV. The first transition at that point whose mean Kane energy is 1 eV or more lies 2.73 eV higher.", "The polarisations' onsets lie close together: their spread, from where one reaches 1 per μm to where all do, is 0.07 eV.", "Up to 10 eV, the mean ε₂, smoothed by 0.1 eV, has peaks of 7.0 at 4.3 eV, 2.2 at 5.1 eV, 3.6 at 6.4 eV and 4.0 at 7.3 eV.", "With an empty 5f shell, the real absorption can begin far under HSE06's gap. UO₃'s begins about 1 eV under it (Wei et al., Chem. Sci. 16, 6744, 2025), and uranyl salts absorb from 2.5 eV (Skrodzki et al., Sci. Rep. 8, 11629, 2018), though our HSE06 gives UO₂F₂ a gap of 5.0 eV. If p, d or f levels of Np form a band edge, spin–orbit coupling mixes them, which can brighten a weak or forbidden transition, though not one that parity forbids. r²SCAN misplaces the f levels of Np, so the transitions from or to them are unreliable.", "Spin–orbit coupling, which is left out, narrows the least direct gap by 0.77 eV, and may move the onsets by as much. The Abbe number would be lower, with the edge so near to blue light. A solar cell's efficiency could be far from this one."]}, "run_times": {"this_property": ["HSE06 single point with band energies (20 atoms, 45 k-points, bands at 6 k-points): 2.5 min on 16 vCPUs (Intel Xeon).", "r²SCAN single point with independent-particle optics, 2 runs (20 atoms, 54 k-points): 45 s (1 k-point for the optics, 54 empty bands) and 12 min (86 empty bands, k·p interpolation between the k-points) on 4 vCPUs (Intel Xeon).", "Together these used 89 vCPU-minutes."]}}